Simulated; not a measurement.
{"title": "Diffusion of Zr through Hf, by vacancies", "series": ["Guests in Hf, on the host's site", "Zr in elemental metals, on the host's site"], "method": "Plane-wave PAW DFT in our DFT code, in a neutral periodic cell of the ideal crystal, of fixed size, at 0 K, with no zero-point energy or spin–orbit coupling. The learned potential PET-MAD-S 1.6 proposed starting structures, and gives none of the values. r²SCAN relaxed them with quicker settings: a 2×2×2 k-mesh, a smearing of 0.2 eV, coarser grids, larger cores for a host's late metals, and plane waves that fade out around 390 eV. r²SCAN's energies are single points at those structures, on a 5×5×5 mesh (interpolated from a coarser one) with that cutoff at 390 eV and a search for lower electronic and magnetic states, and are extrapolated from a smearing of 0.1 eV to none. PBEsol, RPBE and optB86b-vdW gave single points on the coarse mesh, with spin only where r²SCAN has moments and with those structures stretched to each one's own lattice, and take r²SCAN's correction for the mesh.", "search": "The potential found 7 forms and tried 36 paths between them. r²SCAN then made 8 relaxations, screened the saddles that could matter by single points, and made 14 climbing-image elastic bands, from bent starts. No saddle's vibrations were calculated. The search allows one vacancy, within 5.7 Å of the guest, and at most one host atom on a wrong site, so it leaves out clusters of vacancies. This is diffusion through the perfect lattice, while in a real film grain boundaries are often much faster.", "definitions": "The migration barrier is the highest saddle of the lowest path found on which the guest can travel without end, over the defect's lowest form. The pair has to travel as a whole, so the vacancy must also get round the guest, or leave it and come back. A binding energy is positive where the two attract. The activation energies are the highest saddle over the lone guest on its site, with and without the cost of making the vacancy, and hold at low temperature while few guests are paired. But where a vacancy costs less than the binding energy, most guests on these sites are paired in equilibrium, so the one with equilibrium vacancies counts from the pair, and equals the migration barrier. Clusters aren't allowed for. A guest that prefers another sort of site has to pay that difference too. A removed host atom joins the host. A relaxation volume is by how much the defect would swell the crystal at a fixed shape (which the bulk modulus also assumes), and directions are on the conventional cell's three axes.", "known_errors": "Against measurements, the main method's activation energies were 7% off on average (0.23 eV, and at worst 32% too low, for Pt in Pt) for self-diffusion in 9 metals, and 6% off on average (0.22 eV, and at worst 17% too high, for Al in Zr) for 14 solutes in Ni, W, Ti and Zr. Differences between guests in one host were off by 0.28 eV, which is 74% of their mean size, and 10 of the 11 over 0.3 eV had the right sign. That misses our mark for the differences. The barrier wasn't checked apart from the other terms. In tests, a final mesh 1.6 times as dense moved 9 barriers by 0.01 eV on average (0.4% of their size, and 0.03 eV at most), and 21 vacancies' formation energies by 0.03 eV on average (1.4% of their size, and 0.13 eV at most). Cells of twice the size moved 14 barriers by 0.09 eV on average (3.0% of their size, and 0.39 eV at most), and 12 vacancies' formation energies by 0.07 eV on average (2.3% of their size, and 0.29 eV at most). VASP in our DFT code's place moved 7 barriers by 0.01 eV on average (0.3% of their size, and 0.02 eV at most), and 4 vacancies' formation energies by 0.01 eV on average (0.3% of their size, and 0.02 eV at most). The search can miss a lower path or form. Of 53 routes that a test searched again, twice as hard and with other potentials, 4 ended with a saddle or a resting form over 0.1 eV lower, and 2 with one that much higher, by up to 23% of the barrier. Binding energies are less sure in proportion. The denser mesh moved 7 of them by 0.03 eV on average (9% of their size, and 0.06 eV at most), and the larger cells moved 10 by 0.04 eV (10%, and 0.14 eV at most).", "host": {"name": "Hf", "structure": "hexagonal close-packed", "space_group": "P6_3/mmc (194)", "r²SCAN lattice constants, Å": [3.199, 3.199, 5.047], "r²SCAN bulk modulus, GPa": 110, "supercell": "96 sites, at least 12.79 Å from their images"}, "values": {"migration barrier, eV": {"r²SCAN": 1.08, "PBEsol": 0.93, "RPBE": 0.99, "optB86b-vdW": 0.94}, "vacancy's formation energy, eV": {"r²SCAN": 2.52, "PBEsol": 2.35, "RPBE": 2.24, "optB86b-vdW": 2.32}, "activation energy with equilibrium vacancies, eV": {"r²SCAN": 3.55, "PBEsol": 3.24, "RPBE": 3.2, "optB86b-vdW": 3.22}, "binding energy of the lowest pair, eV": {"r²SCAN": 0.05, "PBEsol": 0.04, "RPBE": 0.04, "optB86b-vdW": 0.03}, "activation energy at a fixed concentration of vacancies, eV": {"r²SCAN": 1.03, "PBEsol": 0.89, "RPBE": 0.95, "optB86b-vdW": 0.9}, "r²SCAN binding energy of a pair 5.54 Å apart, eV": 0.0, "the path's highest hop that moves the guest": {"in which": "the guest moves 3.15 Å", "its top over the lowest pair, eV": {"r²SCAN": 0.83, "PBEsol": 0.7, "RPBE": 0.77, "optB86b-vdW": 0.72}}, "directions": "That barrier is for travel in all three dimensions.", "agreement": "r²SCAN, PBEsol, RPBE and optB86b-vdW put the migration barrier from 0.93 to 1.08 eV, a spread of 14% of r²SCAN's value."}, "rates": {"about": "Each is log₁₀ of a rate in s⁻¹, as ν exp(−E/kT) with that functional's energy. ν is 1.7 THz, the frequency in a sine-shaped well of the limiting hop's r²SCAN height, length and mass. That leaves out the entropy and the number of equivalent hops, which can add two or more decades, and an error of 0.1 eV is 0.75 decades at 400 °C.", "one pair's passages over the highest saddle": {"100 °C": {"r²SCAN": -2.4, "PBEsol": -0.3, "RPBE": -1.2, "optB86b-vdW": -0.4}, "400 °C": {"r²SCAN": 4.1, "PBEsol": 5.3, "RPBE": 4.8, "optB86b-vdW": 5.2}, "800 °C": {"r²SCAN": 7.2, "PBEsol": 7.9, "RPBE": 7.6, "optB86b-vdW": 7.8}}, "one guest atom's, with equilibrium vacancies": {"100 °C": {"r²SCAN": -35.7, "PBEsol": -31.6, "RPBE": -30.9, "optB86b-vdW": -31.3}, "400 °C": {"r²SCAN": -14.4, "PBEsol": -12.0, "RPBE": -11.7, "optB86b-vdW": -11.9}, "800 °C": {"r²SCAN": -4.4, "PBEsol": -3.0, "RPBE": -2.8, "optB86b-vdW": -2.9}}}, "the lowest form, in r²SCAN": {"form": "The guest is on a site of Hf, 0.05 Å from its centre. Empty site: Hf (3.2 Å from the guest).", "guest's nearest atoms' distances, Å": {"Hf": [3.12, 3.12, 3.12, 3.12, 3.13, 3.15, 3.15, 3.18, 3.23, 3.24, 3.26]}, "guest's moment, μB": 0.0, "relaxation volume, Å³": -7.1, "atoms around the guest (x y z from it, Å)": "Hf 1.59 -0.97 2.50; Hf -0.01 1.81 2.54; Hf 1.59 -0.97 -2.51; Hf -0.01 1.81 -2.55; Hf 1.55 2.73 0.00; Hf -1.62 -0.96 2.52; Hf -1.62 -0.96 -2.53; Hf -1.62 2.73 0.00; Hf -3.23 -0.04 0.00; Hf -1.61 -2.81 0.00; Hf 1.62 -2.83 0.00"}, "the highest saddle, in r²SCAN": {"on a hop in which": "an atom of Hf moves 3.07 Å", "that atom's nearest atoms' distances, Å": {"Hf": [2.89, 2.9, 2.96, 2.96, 3.37, 3.38, 3.57, 3.58]}, "guest's nearest atoms' distances, Å": {"Hf": [3.11, 3.13, 3.13, 3.13, 3.15, 3.17, 3.19, 3.21, 3.22, 3.24, 3.25]}, "guest's moment, μB": 0.0, "relaxation volume, Å³": -7.3, "atoms around the guest (x y z from it, Å)": "Hf 1.36 -0.96 2.62; Hf 1.56 -0.95 -2.54; Hf -0.11 1.86 2.52; Hf 1.53 2.73 -0.01; Hf -0.06 1.83 -2.56; Hf -1.73 -0.92 2.50; Hf -1.65 -0.94 -2.56; Hf 1.64 -2.77 -0.01; Hf -1.67 2.75 -0.02; Hf -1.64 -2.79 -0.03; Hf -3.25 -0.03 -0.03"}, "path": {"about": "Energies here are r²SCAN's with the quicker settings, over form A, which is the lowest with the final ones. These hops can be repeated without end, and each round advances the guest by 2.77 Å along [1 -1 0] on average.", "forms": {"A": {"energy, eV": 0.0, "form": "The guest is on a site of Hf, 0.05 Å from its centre. Empty site: Hf (3.2 Å from the guest)."}, "B": {"energy, eV": 0.05, "form": "The guest is on a site of Hf, 0.02 Å from its centre. Empty site: Hf (5.5 Å from the guest)."}, "C": {"energy, eV": 0.05, "form": "The guest is on a site of Hf, 0.01 Å from its centre. Empty site: Hf (5.5 Å from the guest)."}}, "hops": [{"from": "A", "to": "B", "in which": "an atom of Hf moves 3.19 Å", "top, eV": 1.03}, {"from": "B", "to": "A", "in which": "an atom of Hf moves 3.19 Å", "top, eV": 1.03}, {"from": "A", "to": "C", "in which": "an atom of Hf moves 3.18 Å", "top, eV": 1.02}, {"from": "C", "to": "A", "in which": "an atom of Hf moves 3.18 Å", "top, eV": 1.02}, {"from": "A", "to": "A", "in which": "the guest moves 3.15 Å", "top, eV": 0.79}]}, "run_times": ["r²SCAN relaxation of the perfect supercell, in our DFT code (96 atoms): 105 s on 16 vCPUs (AMD EPYC).", "r²SCAN single points at the full cutoff, on the fine mesh with a search for lower electronic states, and on the coarse mesh, in our DFT code, 2 runs (95 to 96 atoms): 1,105 to 1,167 s each on 32 vCPUs (AMD EPYC).", "single points in PBEsol, RPBE, optB86b-vdW, in our DFT code, 2 runs (95 to 96 atoms): 333 to 343 s each on 8 vCPUs (AMD EPYC).", "relaxations of a reference crystal or molecule in each functional, in our DFT code, 4 runs (2 atoms): 6 to 14 s each on 8 vCPUs (AMD EPYC).", "a search for forms and paths with the learned potential PET-MAD-S 1.6, which only proposes structures (95 atoms): 161 s on 8 vCPUs (Intel Xeon).", "a stretch of the search for the lowest path, which is many r²SCAN relaxations and elastic bands, in our DFT code (95 atoms): 324 s on one H100.", "r²SCAN single points at the full cutoff, on the fine mesh with a search for lower electronic states, and on the coarse mesh, in our DFT code, 10 runs (95 to 96 atoms): 48 to 115 s each on one H100.", "single points in PBEsol, RPBE, optB86b-vdW, in our DFT code, 2 runs (95 to 96 atoms): 13 to 149 s each on one H100.", "a search for single sites' forms with the learned potential PET-MAD-S 1.6, which only proposes structures, 2 runs (95 to 96 atoms): 61 to 109 s each on 4 vCPUs (AMD EPYC).", "r²SCAN relaxations of one site, in our DFT code, 2 runs (95 to 96 atoms): 154 to 364 s each on 8 vCPUs (AMD EPYC, AMD EPYC 9755)."]}